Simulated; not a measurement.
{"formula": "Pd6AlSn2", "space_group": "P-62m", "property": "optical response and colour of a metal", "method": {"name": "r²SCAN", "program": "dft", "known_error": "In our tests on 21 metals, its reflectance near 633 nm missed the measured one by 4 percentage points in the median, but by 19 to 28 in copper, TiN and AuAl₂, and in an earlier test by 38 in VN."}, "notes": ["The spectrum is that of independent particles, without local fields or spin–orbit coupling. The free electrons' damping isn't calculated, but taken as 0.1 eV. The transitions between bands are smeared by 0.1 eV, and their lifetimes, which would smooth peaks and dips, are left out.", "A reflectance is a flat surface's at normal incidence, and the colour is that of its mirror reflection in daylight. They and ε are means over polarisations. The film is free-standing and has that mean ε, and the sunlight is AM1.5G. The sphere is far smaller than the wavelength, and a value for a range is a mean over photon energy.", "The lowest plasmon is taken as the first energy at which ε₁ rises through zero with an ε₂ under 2, or under 5 if that zero is sharp. The strongest peak of energy loss can lie far higher. Over 8 eV ε₁ often grazes zero, so the plasmon can be many eV wide, and another zero could have counted. Its energy hasn't been tested against measurement."], "values": {"unscreened_plasma_energy_of_free_electrons_eV": 5.44, "least_unscreened_plasma_energy_over_polarisations_eV": 5.36, "polarisation_of_plasmon_and_onset": "none, as they are those of the mean ε", "lowest_plasmon_eV": 17.53, "interband_onset_eV": null, "reflectance_percent": {"450 nm": 54, "550 nm": 58, "633 nm": 51, "650 nm": 49}, "permittivity_at_633_nm": {"ε1": 5.7, "ε2": 21}, "interband_ε2": {"0.5 eV": 65, "0.75 eV": 17, "1 eV": 12, "1.25 eV": 9.6, "1.5 eV": 11, "2 eV": 22, "3 eV": 9.2, "5 eV": 7.1}, "colour_CIELAB": {"L*": 80, "a*": -4, "b*": 2, "C*": 5}, "sunlight_absorbed_by_an_opaque_piece_percent": 41, "daylight_through_a_10_nm_film_percent": 21, "width_of_hyperbolic_range_eV": 0.0, "absorption_of_a_small_sphere_in_water_um2_per_um3": {"400 to 700 nm": 18, "700 to 1350 nm": 8.5}, "mean_interband_ε2_from_800_to_2500_nm": 17}, "structure": {"cell": {"a": 7.068, "c": 3.38}, "sites": [["Pd", "3f", 0.3785, 0, 0], ["Pd", "3g", 0.7424, 0, 0.5], ["Al", "1a", 0, 0, 0], ["Sn", "2d", "1/3", "2/3", 0.5]], "relaxed_in": "r²SCAN", "starting_structure": "a calculated one from the Alexandria database"}, "ground_state": {"method": "r²SCAN", "program": "dft", "energy_above_hull_meV_per_atom": 4, "magnetic_order": "none"}, "notes_on_the_results": {"notes": ["The free electrons' plasma energy is 5.44 eV (5.4 across c and 5.6 along c). The mean ε₁ first rises through zero at 1.45 eV, but with an ε₂ of 11 that is too damped to count as a plasmon. The lowest zero that is sharp, or has little loss, is the plasmon at 17.53 eV.", "Up to 8 eV, the mean ε₂ of the transitions between bands has a local peak of 23 at 2.1 eV. It is already over 1 at 0.3 eV, the lowest energy that is looked at, so no onset is given. A clear window, in which it stays under 1 just above the plasmon, is looked for only where the plasmon lies under 5 eV.", "At 633 nm, depending on the polarisation, it reflects 49% across c and 54% along c, a contrast of 5 points.", "Between 0.5 and 5 eV, a small sphere of it in water absorbs with its most prominent peak at 1.36 eV, where its cross-section for each volume is 13 μm² per μm³ and ε is −0.58 + 8.2i for the polarisation that absorbs most. By 5 eV that cross-section has risen further, to 66. The sphere's plasmon needs ε₁ near −3.5 and a small ε₂.", "From 3.12 eV to 5.06 eV, ε₁ is negative for one polarisation and positive for another, and that is the widest of several such stretches. But to count as hyperbolic it has to be larger in size than ε₂ in both, and no such range is 0.05 eV wide. Within that stretch it comes nearest at 4.31 eV, where ε is −0.88 + 8.4i across c and 0.88 + 8.5i along c."]}, "run_times": {"this_property": ["r²SCAN single point with independent-particle optics (9 atoms, 468 k-points, 146 bands, k·p interpolation between the k-points): 1.7 min on 4 vCPUs (AMD EPYC)."]}}